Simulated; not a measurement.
{"formula": "C28H34N4O4", "space_group": "P-1", "property": "relaxed structure and formation energy", "method": {"name": "r²SCAN+rVV10", "program": "dft", "known_error": "On molecular and organic crystals with hydrogen in our tests, none with a Hubbard U, it put 14 formation energies 0.1 eV per atom below their measured enthalpies, and made volumes 5% too small, on average. Its competing phases and elements may have used any of our builds. Put on one zero, their energies agreed within 0.13 meV per atom in nine of ten, but about one magnetic run in fifty ended in another state."}, "notes": ["The hull is built from a list of measured and predicted phases of these elements, in the same method. Most of those were relaxed by a learned potential and then loosely by DFT, which in a few left the potential's cell as it was.", "The formation energy leaves out zero-point energy, which matters with so much hydrogen.", "The cohesive energy is relative to free atoms, and not to free molecules.", "An organic compound can lie far above the hull and still keep, since its bonds change only over high barriers.", "The groups are judged by their atoms' distances, and leave out bonds to metals.", "A label such as C1 counts that element's sites, in the structure's order.", "The formation energy is relative to graphite, H₂ molecules, O₂ molecules and N₂ molecules.", "Our list of phases has no other structure of this formula, so none was compared.", "In a crystal of molecules, the gap in r²SCAN+rVV10 was typically 35 to 45% narrower than by G₀W₀ in our tests."], "values": {"formation_energy_eV_per_atom": -0.144, "energy_above_hull_meV_per_atom": 190, "cohesive_energy_eV_per_atom": 4.8, "band_gap_eV": 2.62, "gap_is_direct": false, "least_direct_gap_eV": 2.66, "density_g_per_cm3": 1.35, "volume_Å3_per_atom": 8.62, "magnetic_order": "none", "covalent_groups_of_non_metals_per_formula_unit": {"C28H34N4O4": 1}, "dimensions_of_bonding": 0, "is_polar": false, "nearest_neighbours_Å": {"C–H": 1.08, "C–N": 1.3, "C–O": 1.35, "C–C": 1.38}, "neighbours": {"C1": "3 C (2 at 1.40 and 1 at 1.44 Å)", "C2, C3, C9 and C11": "2 H at 1.09 to 1.10 Å (106 to 107° apart) and 2 C at 1.51 to 1.52 Å (C–C–C 112 to 113°)", "C4, C5, C7 and C10": "1 H at 1.08 Å and 2 C at 1.38 to 1.40 Å (C–C–C 120 to 121°)", "C6 and C13": "1 N at 1.30 to 1.31 Å, 1 O at 1.35 to 1.36 Å and 1 C at 1.43 to 1.44 Å", "C8": "3 H at 1.09 Å and 1 C at 1.52 Å", "C12": "1 O at 1.35 Å and 2 C at 1.40 Å", "C14": "2 H at 1.10 Å (109° apart), 1 O at 1.44 Å and 1 C at 1.51 Å (O–C–C 108°)", "H1, H2, H3, H4, H5, H6, H7, H8, H9, H10, H11, H12, H13, H14, H15, H16 and H17": "1 C at 1.08 to 1.10 Å", "O1 and O2": "2 C at 1.35 to 1.44 Å (102 to 118° apart)", "N1 and N2": "1 C at 1.30 to 1.31 Å and 1 N at 1.38 Å (C–N–N 106 to 107°)"}, "lowest_mixture_of_other_formulas": [{"formula": "NH3·H2O", "space_group": "Pbca", "share_of_atoms": 0.4, "formation_energy_eV_per_atom": -0.675}, {"formula": "C", "share_of_atoms": 0.35}, {"formula": "CH4", "space_group": "I-43m", "share_of_atoms": 0.25, "formation_energy_eV_per_atom": -0.258, "structure_is_from": "the Materials Project"}], "energy_above_that_mixture_meV_per_atom": 190}, "structure": {"cell": {"a": 8.016, "b": 7.834, "c": 10.44, "alpha": 111.58, "beta": 91.11, "gamma": 97.2}, "sites": [["C", "2i", 0.0028, 0.2735, 0.3875], ["C", "2i", 0.0236, 0.719, 0.1765], ["C", "2i", 0.0439, 0.1899, 0.9159], ["C", "2i", 0.042, 0.6333, 0.6961], ["C", "2i", 0.1195, 0.8543, 0.5888], ["C", "2i", 0.1722, 0.31, 0.4489], ["C", "2i", 0.2039, 0.6674, 0.757], ["C", "2i", 0.2089, 0.788, 0.225], ["C", "2i", 0.227, 0.2641, 0.9692], ["C", "2i", 0.2808, 0.8901, 0.6494], ["C", "2i", 0.2896, 0.1728, 0.0635], ["C", "2i", 0.324, 0.7975, 0.7348], ["C", "2i", 0.4259, 0.4385, 0.4993], ["C", "2i", 0.4689, 0.2507, 0.1198], ["H", "2i", 0.0061, 0.5685, 0.1191], ["H", "2i", 0.0341, 0.7897, -0.0041], ["H", "2i", 0.0316, 0.0397, 0.8594], ["H", "2i", 0.0531, 0.2573, 0.7343], ["H", "2i", 0.0504, 0.468, 0.2869], ["H", "2i", 0.0888, 0.9269, 0.5231], ["H", "2i", 0.2086, 0.1922, 0.1494], ["H", "2i", 0.2295, 0.9371, 0.2851], ["H", "2i", 0.2355, 0.5908, 0.8195], ["H", "2i", 0.2402, 0.4148, 0.0257], ["H", "2i", 0.2567, 0.7199, 0.2899], ["H", "2i", 0.2874, 0.7636, 0.1372], ["H", "2i", 0.2805, 0.023, 0.007], ["H", "2i", 0.3063, 0.2417, 0.8814], ["H", "2i", 0.3753, 0.9891, 0.6315], ["H", "2i", 0.4462, 0.7753, 0.9643], ["H", "2i", 0.482, 0.4007, 0.1786], ["O", "2i", 0.285, 0.4397, 0.4264], ["O", "2i", 0.4842, 0.8403, 0.7906], ["N", "2i", 0.2403, 0.2363, 0.5271], ["N", "2i", 0.4053, 0.3202, 0.5603]], "relaxed_in": "r²SCAN+rVV10", "before_relaxation": {"source": "a measured one from the Crystallography Open Database", "space_group": "P-1", "cell": {"a": 8.134, "b": 8.142, "c": 10.657, "alpha": 110.13, "beta": 93, "gamma": 98.55}, "sites": [["C", "2i", 0.0022, 0.2756, 0.3854], ["C", "2i", 0.0302, 0.7253, 0.1772], ["C", "2i", 0.0417, 0.191, 0.914], ["C", "2i", 0.042, 0.6328, 0.6953], ["C", "2i", 0.1207, 0.8496, 0.5945], ["C", "2i", 0.1721, 0.312, 0.4489], ["C", "2i", 0.2034, 0.6646, 0.7565], ["C", "2i", 0.2136, 0.7961, 0.227], ["C", "2i", 0.2233, 0.2656, 0.9672], ["C", "2i", 0.2811, 0.8822, 0.6554], ["C", "2i", 0.2893, 0.1796, 0.0605], ["C", "2i", 0.3232, 0.7901, 0.737], ["C", "2i", 0.4256, 0.4385, 0.4998], ["C", "2i", 0.469, 0.2562, 0.1165], ["H", "2i", 0.0157, 0.598, 0.1293], ["H", "2i", 0.0236, 0.7933, 0.0105], ["H", "2i", 0.0304, 0.0643, 0.8651], ["H", "2i", 0.0328, 0.2556, 0.7457], ["H", "2i", 0.0384, 0.4518, 0.2915], ["H", "2i", 0.0936, 0.9112, 0.5396], ["H", "2i", 0.2211, 0.1951, 0.1343], ["H", "2i", 0.2287, 0.9208, 0.2789], ["H", "2i", 0.2311, 0.602, 0.8106], ["H", "2i", 0.2356, 0.3926, 0.0154], ["H", "2i", 0.2512, 0.7343, 0.2821], ["H", "2i", 0.2773, 0.778, 0.1515], ["H", "2i", 0.2793, 0.053, 0.0117], ["H", "2i", 0.2897, 0.2476, 0.8922], ["H", "2i", 0.3619, 0.9663, 0.642], ["H", "2i", 0.46, 0.7637, 0.9558], ["H", "2i", 0.4818, 0.3832, 0.1647], ["O", "2i", 0.2847, 0.4389, 0.4263], ["O", "2i", 0.4848, 0.8317, 0.7935], ["N", "2i", 0.2386, 0.2423, 0.5261], ["N", "2i", 0.4063, 0.327, 0.5602]]}}, "measured": ["Measured at an unlisted temperature: a = 8.134 Å, b = 8.142 Å, c = 10.657 Å, α = 110.13°, β = 93.00° and γ = 98.55° (Journal of Materials Chemistry C, 2015; COD 7234510). The relaxed volume is 7.4% smaller. In the measured cell, the relaxed fractional coordinates put every atom but H within 0.11 Å of its measured place, and every H within 0.27 Å. A measured place of H is often rough, above all where it was found with X-rays, which hardly see H and put it too near the atom that it is bonded to."], "notes_on_the_results": {"notes": ["DFT reaches this structure both by itself and after a learned potential has taken the relaxation's first steps. No distortion of lower symmetry was looked for, except any that an order of spins or orbitals brings, so the crystal may be unstable against one.", "Its volume ends 7% smaller than in the measured structure from which it began. The calculation leaves out thermal and zero-point expansion.", "The strongest bonds, judged by their lengths, form separate C₂₈H₃₄O₄N₄ groups, and the shortest contact between those is H–H at 2.09 Å. Between atoms other than H it is C–O at 3.17 Å.", "No moments survive from a start with parallel spins.", "The band gap is indirect, from the zone-boundary point k = (0, 0.5, −0.5) to the zone-boundary point k = (0.5, −0.5, 0.5). The least direct gap lies at the zone-boundary point k = (0, 0.5, −0.5). Here k is in the reciprocal axes of the conventional cell."]}, "run_times": {"relaxation_and_ground_state": ["The learned potential PET-MAD, first guess at the structure, which DFT may not use (70 atoms): 55 s on 4 vCPUs (AMD EPYC).", "r²SCAN+rVV10 single point, 2 runs (70 atoms, 18 k-points, spin-polarised): 12 to 17 s each on 16 vCPUs (AMD EPYC).", "r²SCAN+rVV10 relaxation, 5 runs (70 atoms): from 10 s (18 k-points, 2 steps) to 34 s (18 k-points, 13 steps) on 16 vCPUs (AMD EPYC), summing to 1.9 min.", "r²SCAN+rVV10 single point with band energies, 2 runs (70 atoms, 18 k-points): 21 s (bands at 62 k-points) and 25 s (bands at 78 k-points) on 16 vCPUs (AMD EPYC).", "Together these used 54 vCPU-minutes."]}}